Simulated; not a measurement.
{"formula": "CaRhSi3", "space_group": "I4mm", "property": "plasma frequency and Fermi velocity", "method": {"name": "r²SCAN", "program": "The DFT code and BoltzTraP2 26.3.1", "known_error": "In our tests on 28 metals, its plasma frequencies missed the measured ones by 13% in the median and were mostly too high, most of all in the magnets Fe and FeSn, at 1.7 and 2.6 times the measured."}, "notes": ["BoltzTraP2 interpolated the bands from 264 irreducible k-points. The sums over the Fermi surface are at 300 K, without spin–orbit coupling. The plasma frequency is Drude's, unscreened. All electrons are taken to have one mean free path λ, which isn't calculated. Correlations that make electrons heavier are left out."], "structure": {"cell": {"a": 4.145, "c": 9.964}, "sites": [["Ca", "2a", 0, 0, 0], ["Rh", "2a", 0, 0, 0.3533], ["Si", "2a", 0, 0, 0.5911], ["Si", "4b", 0, 0.5, 0.2407]], "relaxed_in": "r²SCAN", "starting_structure": "a calculated one, made by putting other elements into a structure from the Materials Project or the Crystallography Open Database and relaxing it with the learned potential PET-OMat"}, "values": {"plasma_frequency_eV": 4.38, "rms_fermi_velocity_1e5_m_per_s": 5.87, "resistivity_times_mean_free_path_1e-16_ohm_m2": 15.9, "lowest_plasma_frequency_eV": 4.19, "highest_plasma_frequency_eV": 4.75, "resistivity_times_mean_free_path_along_best_axis_1e-16_ohm_m2": 14.1, "resistivity_times_mean_free_path_along_worst_axis_1e-16_ohm_m2": 17.1}, "ground_state": {"method": "r²SCAN", "program": "dft", "energy_above_hull_meV_per_atom": 12, "magnetic_order": "none"}, "notes_on_the_results": {"notes": ["The plasma frequency is 4.19 eV in the ab plane and 4.75 along c, with a root mean square of 4.38. On their own k-mesh, these sums have 0.36 states per eV and atom at the Fermi level.", "The resistivity times λ is 17.1 × 10⁻¹⁶ Ω m² in the ab plane and 14.1 along c, with a harmonic mean of 15.9."]}, "run_times": {"this_property": ["r²SCAN single point with band energies, 3 runs (5 atoms, 512 k-points): from 9 s (bands at 89 k-points) to 27 s (bands at 320 k-points) on 4 vCPUs (AMD EPYC), summing to 53 s.", "BoltzTraP2, band interpolation and Boltzmann transport, 2 runs (5 atoms, 4 bands): 8 s (264 irreducible k-points) and 11 s (89 irreducible k-points) on 4 vCPUs (AMD EPYC).", "Together these used 4.8 vCPU-minutes."]}}